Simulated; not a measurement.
{"formula": "BaCN2", "space_group": "R-3m", "property": "band gap", "method": {"name": "HSE06, without phonons or spin–orbit coupling, but for the values that name the coupling", "program": "dft", "known_error": "In our tests on crystals other than halides to which it gave 4 to 6 eV, HSE06 missed 14 measured band gaps by 0.4 eV on average, nearly always too narrow, and 28 edges of absorption by as much, either way."}, "notes": ["HSE06's band edges were sought on its k-mesh, at points where the ground state's bands lie at or near their edges, and where its own levels pointed to a narrower gap. So a place that symmetry doesn't fix is usually taken from those bands, and is only rough.", "Coordinates of k are in the reciprocal axes of the conventional cell."], "structure": {"cell": {"a": 4.304, "c": 15.31}, "sites": [["Ba", "3a", 0, 0, 0], ["C", "3b", 0, 0, 0.5], ["N", "6c", 0, 0, 0.4195]], "relaxed_in": "r²SCAN", "starting_structure": "a calculated one from the Materials Project"}, "values": {"band_gap_eV": 4.01, "gap_type": "indirect", "valence_top_at": "zone-boundary point k = (0, 0, 1.5)", "conduction_bottom_at": "Γ", "least_direct_gap_eV": 5.07, "least_direct_gap_at": "near k = (0.02, 0.02, 0.33)", "band_gap_with_spin_orbit_eV": 3.98}, "ground_state": {"method": "r²SCAN", "program": "dft", "energy_above_hull_meV_per_atom": 10, "band_gap_eV": 3.19, "magnetic_order": "none"}, "notes_on_the_results": {"notes": ["The gap with spin–orbit coupling is HSE06's, less the 0.03 eV that the coupling takes from the gap in r²SCAN on this structure.", "The remaining notes are on the crystal's structure and ground state.", "The crystal lies 10 meV per atom above another structure of this formula, one from our own calculations in space group I4/mcm."]}, "run_times": {"this_property": ["HSE06 single point with band energies (4 atoms, 108 k-points, bands at 5 k-points): 8 s on 16 vCPUs (AMD EPYC).", "r²SCAN+SOC single point with band energies (4 atoms, 128 k-points, with a search for the band edges over many further k-points): 9 s on 4 vCPUs (AMD EPYC).", "Together these used 2.7 vCPU-minutes.", "Of these, the runs added for a study of the band edges with spin–orbit coupling (methods run: r²SCAN+SOC) used 36 vCPU-seconds.", "A calculation may also rest on runs that weren't added for it."]}}